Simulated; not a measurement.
{"formula": "Hf3Zr3CoGa2", "space_group": "P-62m", "property": "relaxed structure and formation energy", "method": {"name": "r²SCAN", "program": "dft", "known_error": "On magnetic metals in our tests, it missed measured formation enthalpies by 0.08 eV per atom and volumes by 2% on average. Its competing phases and elements may have used any of our builds. Put on one zero, their energies agreed within 0.13 meV per atom in nine of ten, but about one magnetic run in fifty ended in another state."}, "notes": ["A learned potential took the relaxation's first steps, and DFT finished it. No distortion of lower symmetry was looked for, except any that an order of spins or orbitals brings, so the crystal may be unstable against one.", "The values with spin–orbit coupling rest on a further run, with no atom moved and the spins started along c. All the others leave it out.", "The hull is built from a list of measured and predicted phases of these elements, in the same method. Most of those were relaxed by a learned potential and then loosely by DFT, which in a few left the potential's cell as it was.", "In our tests the cohesive energies of 22 transition metals missed by 0.4 eV per atom on average, and a compound carries its elements' errors in proportion.", "The states at the Fermi level are averaged over about 0.1 eV.", "Our list of phases has no other structure of this formula, so none was compared.", "r²SCAN puts the magnetic metals Cr, Fe and Co too low in energy beside many of their compounds, so one that has been made can seem unstable, most of all where that element is among its competing phases. In our tests, the formation energies of CoSb, Co₂P, Zr₂Co, HfCo₂, FeGe, FeSi and Cr₃Si lay about 0.1 to 0.2 eV per atom above measured ones, but those of Pt's alloys with Cr or Fe (CrPt₃, FePt, FePt₃ and Fe₃Pt) lay about as far below."], "caution": "Some of these results are doubtful; see the notes after them.", "structure": {"cell": {"a": 7.762, "c": 3.366}, "sites": [["Hf", "3f", 0.2456, 0, 0], ["Zr", "3g", 0.5963, 0, 0.5], ["Co", "1b", 0, 0, 0.5], ["Ga", "2c", "1/3", "2/3", 0]], "relaxed_in": "r²SCAN", "before_relaxation": {"source": "a calculated one from the Open Quantum Materials Database", "space_group": "P-62m", "cell": {"a": 7.79, "c": 3.348}, "sites": [["Hf", "3f", 0.2474, 0, 0], ["Zr", "3g", 0.5974, 0, 0.5], ["Co", "1b", 0, 0, 0.5], ["Ga", "2c", "1/3", "2/3", 0]]}}, "values": {"formation_energy_eV_per_atom": -0.423, "energy_above_hull_meV_per_atom": 13, "cohesive_energy_eV_per_atom": 5.6, "band_gap_eV": 0.0, "states_at_fermi_level_per_eV_per_atom": 1.04, "unenhanced_sommerfeld_coefficient_mJ_per_K2_per_mol_of_atoms": 2.46, "density_g_per_cm3": 9.53, "volume_Å3_per_atom": 19.51, "magnetic_order": "ferromagnetic", "kind_of_order_is_decided_in_this_method": false, "net_moment_μB_per_formula_unit": 0.91, "formation_energy_with_spin_orbit_eV_per_atom": -0.429, "band_gap_with_spin_orbit_eV": 0.0, "states_at_fermi_level_with_spin_orbit_per_eV_per_atom": 1.02, "dimensions_of_bonding": 3, "is_polar": false, "nearest_neighbours_Å": {"Hf–Co": 2.54, "Zr–Ga": 2.9}, "neighbours": {"Hf": "2 Co at 2.54 Å (83° apart), 2 Ga at 2.99 Å, 6 Zr (2 at 3.20 and 4 at 3.21 Å) and 4 Hf (2 at 3.30 and 2 at 3.37 Å)", "Zr": "4 Ga at 2.90 Å, 1 Co at 3.13 Å, 6 Hf (2 at 3.20 and 4 at 3.21 Å) and 2 Zr at 3.37 Å", "Co": "6 Hf at 2.54 Å and 3 Zr at 3.13 Å", "Ga": "6 Zr at 2.90 Å and 3 Hf at 2.99 Å"}, "shortest_distances_of_other_pairs_Å": {"Co–Co": 3.37, "Ga–Ga": 3.37}, "lowest_mixture_of_other_formulas": [{"formula": "Zr3Ga2", "space_group": "P4/mbm", "share_of_atoms": 0.556, "formation_energy_eV_per_atom": -0.619, "structure_is_from": "the Materials Project"}, {"formula": "HfCo", "space_group": "Pm-3m", "share_of_atoms": 0.222, "formation_energy_eV_per_atom": -0.412, "structure_is_from": "the Materials Project"}, {"formula": "Hf", "share_of_atoms": 0.222}], "energy_above_that_mixture_meV_per_atom": 13}, "notes_on_the_results": {"notes": ["The formation energy is relative to hcp Hf, ω-Zr (lower in r²SCAN than its usual form), ferromagnetic fcc Co (lower in r²SCAN than its usual form) and α-Ga.", "The relaxed crystal is itself among the listed phases, one from OQMD.", "The magnetic order is undecided, since the lowest states are too close to rank with confidence. DFT often gives a metal weak moments that the real one lacks, so this one's may not be real."]}, "run_times": {"relaxation_and_ground_state": ["The learned potential PET-OMat, first guess at the structure, which DFT may not use (9 atoms): 7 s on 4 vCPUs (AMD EPYC).", "r²SCAN single point, 7 runs (9 atoms): from 20 s (300 k-points, light settings) to 84 s (735 k-points, spin-polarised) on 4 vCPUs (AMD EPYC), summing to 4.6 min.", "r²SCAN single point, 4 runs (spin-polarised, light settings): from 50 s (18 atoms, 216 k-points) to 7.4 min (36 atoms, 144 k-points) on 16 vCPUs (AMD EPYC), summing to 12 min.", "r²SCAN relaxation, 3 runs (9 atoms): from 16 s (735 k-points, 4 steps) to 38 s (735 k-points, spin-polarised, 4 steps) on 16 vCPUs (AMD EPYC), summing to 77 s.", "r²SCAN single point with band energies (9 atoms, 735 k-points, bands at 144 k-points, spin-polarised): 42 s on 16 vCPUs (AMD EPYC).", "r²SCAN single point with density of states (9 atoms, 144 k-points, 1,152-point k-mesh for the density of states, spin-polarised): 20 s on 16 vCPUs (AMD EPYC).", "r²SCAN+SOC single point with density of states (9 atoms, 144 k-points, 1,152-point k-mesh for the density of states): 51 s on 16 vCPUs (AMD EPYC).", "Together these used 4.4 vCPU-hours."]}}